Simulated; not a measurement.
{"fragment": "CN", "formula": "CN", "face": "IrAl(110)", "about": "Part of a network of reactions for the thermal atomic layer deposition of IrAl on itself. The slab was cut from the crystal at rev-vdW-DF2's lattice (a = 3.006 Å), and is 6.5 Å thick, with its lowest 50% of atoms held and Al and Ir outermost. In rev-vdW-DF2 it had the lowest surface energy, by only 1 to 3%, of 8 endings of 5 low-index faces that aren't polar, each in its smallest cell, at chemical potentials midway between those of the film's equilibria with its two neighbouring solids. In rev-vdW-DF2's tests of this slab with Cl, CO and an adatom, a finer k-mesh than the energies' moved an energy of adsorption by up to 0.04 eV (2.2%), a wider cell (where the site was the same) by 0.02 eV (1.0%), and more held layers by 0.08 eV (4.1%), where the percentages are of those energies' mean size.", "method": "Plane-wave PAW DFT. rev-vdW-DF2 made the structures and vibrations, from starts that learned potentials proposed, and r²SCAN+rVV10, optB88-vdW and RPBE are single points on those structures. optB88-vdW is close kin to rev-vdW-DF2, so their agreement shows little, and RPBE has no dispersion, so it binds large fragments too weakly. A star marks what is adsorbed. Each fragment is alone in its cell on a clean face, where a film that grows is crowded and rough. Energies are electronic, with no zero-point energy unless they say so. The slab is Al32Ir32, with its lowest 32 atoms held, in a cell of 1.02 nm² by 22.5 Å, with a dipole correction. Its k-mesh is 2×2 shifted for structures and 3×3 for energies, which are extrapolated from a Gaussian smearing of 0.2 eV. Each energy had a search for lower electronic states. rev-vdW-DF2's also tested for a magnet, and the other methods have spin only where it found one. Free molecules and solids were relaxed in rev-vdW-DF2 too, in cells and meshes of their own, and each method has one cutoff for them and the slab. Atoms count as bonded within 1.22 times the sum of their covalent radii plus 0.1 Å, and hollows of different stacking aren't told apart. Wavenumbers are with the slab held still, so by the reduced mass the stretch of a bond to one of its atoms is too low, by up to about half where that atom is much the lighter.", "search": "The learned potential PET-MAD relaxed 40 starts, which were made by docking it at random sites. It then tried 16 changes to the lowest. Another learned potential relaxed 48 more starts. DFT relaxed 5 of the proposed structures.", "known_errors": ["Against 9 binding energies of H, O and small molecules on Ru, Rh and Ir, derived from measurements, the mean absolute error was 0.33 eV (29% of the mean size) in rev-vdW-DF2, 0.49 (43%) in r²SCAN+rVV10, 0.33 (29%) in optB88-vdW and 0.29 (25%) in RPBE. In rev-vdW-DF2, all of them were too strong. RPBE's error is mostly that of NH₃ and two alkanes, which it binds too weakly or not at all. In rev-vdW-DF2, 7 differences between them of over 0.2 eV (0.61 on average) were 25% off, and 100% had the right sign. So rev-vdW-DF2 missed our pass mark (0.2 eV and 25%, with differences under 50% off and 85% right in sign). Trends between faces are barely tested. No measured case had a halogen, a precursor or a large ligand, or was on Mo or a compound.", "A random 75 early fragments were searched again, about three times as hard and from another seed. In rev-vdW-DF2 that found a state over 0.1 eV lower (3% of a mean formation energy) in 6 of them, by at most 0.8 eV. The larger ones among them had had about 50 to 65 starts on PET-MAD, where later ones have 112."], "formation_energy_eV": {"reaction": "CH4(g) + NH3(g) → CN* + 3.5 H2(g)", "rev-vdW-DF2": 2.17, "r²SCAN+rVV10": 2.39, "optB88-vdW": 2.06, "RPBE": 2.63, "range": "0.57 eV, 25% of their mean size (0.33 eV without RPBE)", "signs": "agree"}, "in_rev-vdW-DF2": {"bonded": "C to 1 Al and 1 Ir; N to 1 Al", "bonds_to_the_slab_Å": {"C1–Ir(s)": [1.95], "C1–Al(s)": [2.21], "N2–Al(s)": [2.14]}, "own_bonds_Å": {"C1–N2": 1.2}, "bader_charge_e": -0.83, "bader_charges_e": {"C1": 0.54, "N2": -1.37}, "work_function_eV": {"clean": 5.22, "with_it": 5.53}, "d_band_centre_of_the_bonded_atoms_when_clean_eV": -1.69, "largest_move_of_a_slab_atom_Å": 0.27, "wavenumbers_cm-1": "97 213 363 395 495 1909", "poses_and_their_eV_above_it_on_the_structures_mesh": [["C to 1 Al and 1 Ir; N to 1 Al", 0.0], ["C to 2 Al and 1 Ir; N to 2 Al and 1 Ir", 0.26]], "structure_Å": "C1 0.00 0.00 1.51; N2 -0.32 0.93 2.19; Al(s) -0.59 1.70 0.22; Ir(s) 0.45 -0.93 -0.15"}, "run_times": ["a search for a fragment's poses with the learned potential PET-MAD (66 atoms): 108 s on 16 vCPUs (Intel Xeon).", "relaxations with a learned potential, and not DFT (66 atoms): 7 s on one shared H100.", "rev-vdW-DF2 relaxation of a slab, 6 runs (64 to 66 atoms): 18 to 194 s each on 16 vCPUs (AMD EPYC, Intel Xeon).", "rev-vdW-DF2 single point on a slab, with a search for lower electronic states, 3 runs (64 to 66 atoms): 18 to 418 s each on 16 vCPUs (AMD EPYC, Intel Xeon).", "r²SCAN+rVV10 single point on a slab, with a search for lower electronic states, 2 runs (64 to 66 atoms): 67 to 181 s each on 16 vCPUs (AMD EPYC, Intel Xeon).", "optB88-vdW single point on a slab, with a search for lower electronic states, 2 runs (64 to 66 atoms): 24 to 25 s each on 16 vCPUs (AMD EPYC).", "RPBE single point on a slab, with a search for lower electronic states, 2 runs (64 to 66 atoms): 18 to 20 s each on 16 vCPUs (AMD EPYC).", "rev-vdW-DF2 force constants of an adsorbate by finite differences in the DFT code (66 atoms): 305 s on 16 vCPUs (Intel Xeon)."]}